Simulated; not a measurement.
{"material": "Ge/AlAs₀.₅P₀.₄₃₇₅Sb₀.₀₆₂₅ on GaAs(110)", "family": "junctions between semiconductors of different families", "design": {"substrate": "GaAs", "face": "110", "first": "Ge", "second": "AlAs0.5P0.4375Sb0.0625"}, "junction": "Ge/AlAs₀.₅P₀.₄₃₇₅Sb₀.₀₆₂₅ on GaAs(110)", "substrate": "GaAs", "face": "110", "method": "VASP. Each layer is strained to the substrate's lattice and relaxed in r²SCAN+rVV10. Its band edges are HSE06's, plus the shift that spin–orbit coupling gives the valence edge in r²SCAN. A superlattice of the two, relaxed in r²SCAN, lines them up. An alloy's conduction edge is the centre of its lowest unfolded valley. Its valence edge comes from the centre of its cell's three top levels, split again by the standard three-band formula, with its parents' calculated splitting under this strain and the cell's own strength of spin–orbit coupling.", "check_against_measurements": {"summary": "Against 14 measured junctions between families, the barrier for holes missed by 0.38 eV on average and by up to 0.75. Ten have germanium or its tin alloy as one side, six of them from one laboratory, and all ten steps came out too large in size. Only two join a III–V to a II–VI, and both came out about 0.2 eV too small. The other two, with silicon and copper chloride, came out 0.6 eV too small, and silicon-rich layers were left out of these rules after that was seen. Ten were measured on (001), where the offset depends on the interface's make-up, and all were calculated on (110). Barriers for electrons missed by 0.34 on average, their changes were no better than predicting none, and the gaps weren't scored.", "properties": {"barrier for holes": {"bar": "missed, with values 0.38 eV off on average against a bar of 0.34, though its error in a change is 0.17 where predicting no change has 0.49", "least_change_taken_as_resolved": "0.65 eV"}}, "failed": {"barrier for electrons": "an error in a change of 0.34 eV, against a bar of 0.17 and 0.33 for predicting no change"}}, "limits": "The atoms are at rest and the interfaces abrupt. Each layer is taken as coherent and uniform, whether or not it could be grown so. This method's gaps are mostly too small, by up to about 0.3 eV in cubic III–V compounds, 0.5 in cubic II–VI ones and 0.9 in ZnO, so it can close a narrow gap that is really open. Real interfaces between families mix and dope each other, which is left out. Against the centre of the top levels in cells of 256 atoms, in r²SCAN without spin–orbit coupling, an alloy's valence edge was mostly within 0.04 eV, but up to 0.12 too low in alloys of very unlike anions, whose highest, partly localised level lay up to 0.18 above it. The small cell also mixes the valleys, so the conduction edge can lie 0.3 eV above the cell's lowest level, and is then uncertain by about 0.1.", "definition": "A barrier is the step in energy that a carrier meets in passing from the first layer into the second, as the mean of the superlattice's two interfaces. For electrons it is the second layer's conduction edge less the first's, and for holes the first layer's valence edge less the second's.", "barriers_eV": {"HSE06": {"electrons": -0.134, "holes": 1.226}, "HSE06 with spin–orbit coupling": {"electrons": -0.134, "holes": 1.247}}, "alignment_as_calculated": "of type II, with electrons in the second layer and holes in the first, whose edges lie 0.58 eV apart (within the method's error of touching), though its smaller barrier is near enough to zero for the method's error to change the type", "first_layer": {"material": "Ge", "cell": "four atoms", "unstrained_a_by_Vegards_law_A": 5.65, "mean_strain_in_plane_percent": 0.02, "strain_along_growth_axis_percent": 0.04, "mean_tensile_stress_in_plane_GPa": -0.0, "mean_bond_lengths_A": {"Ge–Ge": 2.447}, "band_gap_eV": {"HSE06": 0.806, "HSE06 with spin–orbit coupling": 0.711}, "HSE06_valleys_above_conduction_edge_eV": {"L": [0.0, 0.0, -0.0, -0.0], "Γ": [0.08], "Δ": [0.24, 0.24, 0.24], "X": [0.44, 0.44, 0.44]}, "r2SCAN_splitting_of_top_two_valence_bands_eV": 0.002, "structure_before_relaxing": {"cell_A": [[3.996, 0.0, 0.0], [0.0, 5.651, 0.0], [0.0, 0.0, 3.995]], "symbols": ["Ge", "Ge", "Ge", "Ge"], "positions_A": [[0.0, 0.0, 0.999], [0.0, 1.413, 2.996], [1.998, 2.826, 2.996], [1.998, 4.238, 0.999]]}, "structure_after_relaxing": {"cell_A": [[3.996, 0.0, 0.0], [0.0, 5.651, 0.0], [0.0, 0.0, 3.997]], "symbols": ["Ge", "Ge", "Ge", "Ge"], "positions_A": [[0.0, 0.0, 0.999], [-0.0, 1.413, 2.998], [1.998, 2.826, 2.998], [1.998, 4.238, 0.999]]}}, "second_layer": {"material": "AlAs0.5P0.4375Sb0.0625", "cell": "one special quasirandom structure of 32 atoms", "unstrained_a_by_Vegards_law_A": 5.608, "mean_strain_in_plane_percent": 0.77, "strain_along_growth_axis_percent": -0.44, "mean_tensile_stress_in_plane_GPa": 1.4, "mean_bond_lengths_A": {"Al–As": 2.458, "Al–P": 2.395, "Al–Sb": 2.586}, "band_gap_eV": {"HSE06": 1.898, "HSE06 with spin–orbit coupling": 1.824}, "HSE06_valleys_above_conduction_edge_eV": {"X": [0.0, 0.0, 0.01], "Δ": [0.13, 0.13, 0.14], "L": [0.85, 0.86, 0.96, 0.96], "Γ": [1.06]}, "splitting_of_top_two_valence_bands_from_its_parents_under_this_strain_eV": 0.065, "small_cells_own_highest_level_above_the_valence_edge_eV": 0.019, "structure_before_relaxing": {"cell_A": [[7.992, 0.0, 0.0], [0.0, 11.302, 0.0], [0.0, 0.0, 7.895]], "symbols": ["Al", "As", "Al", "As", "Al", "As", "Al", "As", "Al", "P", "Al", "As", "Al", "As", "Al", "P", "Al", "P", "Al", "As", "Al", "As", "Al", "P", "Al", "P", "Al", "Sb", "Al", "P", "Al", "P"], "positions_A": [[0.0, 0.0, 0.987], [0.0, 1.413, 2.96], [1.998, 2.826, 2.96], [1.998, 4.238, 0.987], [0.0, 0.0, 4.934], [0.0, 1.413, 6.908], [1.998, 2.826, 6.908], [1.998, 4.238, 4.934], [0.0, 5.651, 0.987], [0.0, 7.064, 2.96], [1.998, 8.476, 2.96], [1.998, 9.889, 0.987], [0.0, 5.651, 4.934], [0.0, 7.064, 6.908], [1.998, 8.476, 6.908], [1.998, 9.889, 4.934], [3.996, 0.0, 0.987], [3.996, 1.413, 2.96], [5.994, 2.826, 2.96], [5.994, 4.238, 0.987], [3.996, 0.0, 4.934], [3.996, 1.413, 6.908], [5.994, 2.826, 6.908], [5.994, 4.238, 4.934], [3.996, 5.651, 0.987], [3.996, 7.064, 2.96], [5.994, 8.476, 2.96], [5.994, 9.889, 0.987], [3.996, 5.651, 4.934], [3.996, 7.064, 6.908], [5.994, 8.476, 6.908], [5.994, 9.889, 4.934]]}, "structure_after_relaxing": {"cell_A": [[7.992, 0.0, 0.0], [0.0, 11.302, 0.0], [0.0, 0.0, 7.896]], "symbols": ["Al", "As", "Al", "As", "Al", "As", "Al", "As", "Al", "P", "Al", "As", "Al", "As", "Al", "P", "Al", "P", "Al", "As", "Al", "As", "Al", "P", "Al", "P", "Al", "Sb", "Al", "P", "Al", "P"], "positions_A": [[0.096, 0.069, 0.987], [0.006, 1.433, 3.005], [2.045, 2.811, 2.988], [2.012, 4.267, 1.003], [0.003, -0.101, 4.93], [0.007, 1.432, 6.861], [2.0, 2.856, 6.885], [2.01, 4.274, 4.921], [-0.003, 5.689, 1.038], [0.011, 7.053, 3.0], [2.002, 8.427, 3.017], [2.018, 9.863, 1.002], [-0.03, 5.617, 4.89], [0.01, 7.055, 6.876], [2.047, 8.472, 6.853], [2.012, 9.869, 4.92], [3.909, 0.115, 1.039], [3.987, 1.433, 3.009], [5.945, 2.827, 3.009], [5.979, 4.265, 1.001], [3.991, -0.056, 4.888], [3.99, 1.43, 6.868], [5.991, 2.871, 6.861], [5.978, 4.265, 4.92], [3.998, 5.732, 0.989], [3.986, 7.052, 2.996], [5.993, 8.355, 3.092], [5.982, 9.873, 0.998], [4.022, 5.66, 4.931], [3.983, 7.05, 6.871], [5.943, 8.4, 6.769], [5.978, 9.869, 4.915]]}}, "superlattice_before_relaxing": {"cell_A": [[7.992, 0.0, 0.0], [0.0, 11.302, 0.0], [0.0, 0.0, 31.779]], "symbols": ["Ge", "Ge", "Ge", "Ge", "Ge", "Ge", "Ge", "Ge", "Ge", "Ge", "Ge", "Ge", "Ge", "Ge", "Ge", "Ge", "Ge", "Ge", "Ge", "Ge", "Ge", "Ge", "Ge", "Ge", "Ge", "Ge", "Ge", "Ge", "Ge", "Ge", "Ge", "Ge", "Ge", "Ge", "Ge", "Ge", "Ge", "Ge", "Ge", "Ge", "Ge", "Ge", "Ge", "Ge", "Ge", "Ge", "Ge", "Ge", "Ge", "Ge", "Ge", "Ge", "Ge", "Ge", "Ge", "Ge", "Ge", "Ge", "Ge", "Ge", "Ge", "Ge", "Ge", "Ge", "Al", "As", "Al", "As", "Al", "As", "Al", "As", "Al", "P", "Al", "As", "Al", "As", "Al", "P", "Al", "P", "Al", "As", "Al", "As", "Al", "P", "Al", "P", "Al", "Sb", "Al", "P", "Al", "P", "Al", "As", "Al", "As", "Al", "As", "Al", "As", "Al", "P", "Al", "As", "Al", "As", "Al", "P", "Al", "P", "Al", "As", "Al", "As", "Al", "P", "Al", "P", "Al", "Sb", "Al", "P", "Al", "P"], "positions_A": [[0.0, 0.0, 0.999], [0.0, 1.413, 2.998], [1.998, 2.826, 2.998], [1.998, 4.238, 0.999], [0.0, 0.0, 4.996], [0.0, 1.413, 6.994], [1.998, 2.826, 6.994], [1.998, 4.238, 4.996], [0.0, 0.0, 8.993], [0.0, 1.413, 10.991], [1.998, 2.826, 10.991], [1.998, 4.238, 8.993], [0.0, 0.0, 12.99], [0.0, 1.413, 14.988], [1.998, 2.826, 14.988], [1.998, 4.238, 12.99], [0.0, 5.651, 0.999], [0.0, 7.064, 2.998], [1.998, 8.477, 2.998], [1.998, 9.889, 0.999], [0.0, 5.651, 4.996], [0.0, 7.064, 6.994], [1.998, 8.477, 6.994], [1.998, 9.889, 4.996], [0.0, 5.651, 8.993], [0.0, 7.064, 10.991], [1.998, 8.477, 10.991], [1.998, 9.889, 8.993], [0.0, 5.651, 12.99], [0.0, 7.064, 14.988], [1.998, 8.477, 14.988], [1.998, 9.889, 12.99], [3.996, 0.0, 0.999], [3.996, 1.413, 2.998], [5.994, 2.826, 2.998], [5.994, 4.238, 0.999], [3.996, 0.0, 4.996], [3.996, 1.413, 6.994], [5.994, 2.826, 6.994], [5.994, 4.238, 4.996], [3.996, 0.0, 8.993], [3.996, 1.413, 10.991], [5.994, 2.826, 10.991], [5.994, 4.238, 8.993], [3.996, 0.0, 12.99], [3.996, 1.413, 14.988], [5.994, 2.826, 14.988], [5.994, 4.238, 12.99], [3.996, 5.651, 0.999], [3.996, 7.064, 2.998], [5.994, 8.477, 2.998], [5.994, 9.889, 0.999], [3.996, 5.651, 4.996], [3.996, 7.064, 6.994], [5.994, 8.477, 6.994], [5.994, 9.889, 4.996], [3.996, 5.651, 8.993], [3.996, 7.064, 10.991], [5.994, 8.477, 10.991], [5.994, 9.889, 8.993], [3.996, 5.651, 12.99], [3.996, 7.064, 14.988], [5.994, 8.477, 14.988], [5.994, 9.889, 12.99], [0.096, 0.069, 16.974], [0.006, 1.433, 18.993], [2.045, 2.811, 18.976], [2.012, 4.267, 16.991], [0.003, 11.201, 20.917], [0.007, 1.432, 22.849], [2.0, 2.856, 22.873], [2.01, 4.274, 20.908], [7.989, 5.689, 17.025], [0.011, 7.053, 18.987], [2.002, 8.427, 19.005], [2.018, 9.863, 16.989], [7.961, 5.617, 20.877], [0.01, 7.055, 22.864], [2.047, 8.472, 22.841], [2.012, 9.869, 20.907], [3.909, 0.115, 17.026], [3.987, 1.433, 18.996], [5.945, 2.827, 18.996], [5.979, 4.265, 16.989], [3.991, 11.246, 20.876], [3.99, 1.43, 22.855], [5.991, 2.871, 22.848], [5.978, 4.265, 20.907], [3.998, 5.732, 16.976], [3.986, 7.052, 18.984], [5.993, 8.355, 19.08], [5.982, 9.873, 16.985], [4.022, 5.66, 20.918], [3.983, 7.05, 22.858], [5.943, 8.4, 22.756], [5.978, 9.869, 20.902], [0.096, 0.069, 24.87], [0.006, 1.433, 26.888], [2.045, 2.811, 26.872], [2.012, 4.267, 24.886], [0.003, 11.201, 28.813], [0.007, 1.432, 30.744], [2.0, 2.856, 30.768], [2.01, 4.274, 28.804], [7.989, 5.689, 24.921], [0.011, 7.053, 26.883], [2.002, 8.427, 26.9], [2.018, 9.863, 24.885], [7.961, 5.617, 28.773], [0.01, 7.055, 30.76], [2.047, 8.472, 30.736], [2.012, 9.869, 28.803], [3.909, 0.115, 24.922], [3.987, 1.433, 26.892], [5.945, 2.827, 26.892], [5.979, 4.265, 24.884], [3.991, 11.246, 28.772], [3.99, 1.43, 30.751], [5.991, 2.871, 30.744], [5.978, 4.265, 28.803], [3.998, 5.732, 24.872], [3.986, 7.052, 26.879], [5.993, 8.355, 26.975], [5.982, 9.873, 24.881], [4.022, 5.66, 28.814], [3.983, 7.05, 30.754], [5.943, 8.4, 30.652], [5.978, 9.869, 28.798]]}, "superlattice_after_relaxing": {"cell_A": [[7.992, 0.0, 0.0], [0.0, 11.302, 0.0], [0.0, 0.0, 31.779]], "symbols": ["Ge", "Ge", "Ge", "Ge", "Ge", "Ge", "Ge", "Ge", "Ge", "Ge", "Ge", "Ge", "Ge", "Ge", "Ge", "Ge", "Ge", "Ge", "Ge", "Ge", "Ge", "Ge", "Ge", "Ge", "Ge", "Ge", "Ge", "Ge", "Ge", "Ge", "Ge", "Ge", "Ge", "Ge", "Ge", "Ge", "Ge", "Ge", "Ge", "Ge", "Ge", "Ge", "Ge", "Ge", "Ge", "Ge", "Ge", "Ge", "Ge", "Ge", "Ge", "Ge", "Ge", "Ge", "Ge", "Ge", "Ge", "Ge", "Ge", "Ge", "Ge", "Ge", "Ge", "Ge", "Al", "As", "Al", "As", "Al", "As", "Al", "As", "Al", "P", "Al", "As", "Al", "As", "Al", "P", "Al", "P", "Al", "As", "Al", "As", "Al", "P", "Al", "P", "Al", "Sb", "Al", "P", "Al", "P", "Al", "As", "Al", "As", "Al", "As", "Al", "As", "Al", "P", "Al", "As", "Al", "As", "Al", "P", "Al", "P", "Al", "As", "Al", "As", "Al", "P", "Al", "P", "Al", "Sb", "Al", "P", "Al", "P"], "positions_A": [[-0.004, 0.008, 1.033], [0.002, 1.518, 2.966], [2.001, 2.94, 2.986], [2.002, 4.271, 0.94], [-0.0, 0.097, 4.966], [0.001, 1.506, 6.97], [1.999, 2.919, 6.987], [1.997, 4.327, 4.992], [-0.001, 0.091, 8.966], [-0.003, 1.497, 10.968], [1.998, 2.903, 10.975], [1.999, 4.33, 8.985], [-0.0, 0.113, 12.983], [0.028, 1.484, 15.011], [2.0, 2.918, 14.909], [1.998, 4.351, 12.942], [-0.0, 5.681, 1.017], [0.001, 7.161, 2.973], [1.998, 8.578, 2.979], [2.006, 9.905, 0.928], [0.001, 5.741, 4.97], [0.001, 7.154, 6.971], [1.998, 8.569, 6.984], [1.997, 9.981, 4.983], [0.001, 5.746, 8.977], [-0.004, 7.164, 10.973], [1.999, 8.573, 10.996], [1.999, 9.98, 8.988], [0.008, 5.752, 12.968], [0.015, 7.065, 15.024], [2.001, 8.507, 14.948], [1.997, 9.998, 12.999], [3.999, 0.025, 1.038], [3.994, 1.522, 2.976], [5.991, 2.937, 2.969], [5.99, 4.274, 0.918], [3.996, 0.094, 4.97], [3.995, 1.505, 6.974], [5.994, 2.92, 6.987], [5.995, 4.327, 4.982], [3.997, 0.092, 8.973], [4.0, 1.496, 10.98], [5.994, 2.917, 10.996], [5.994, 4.331, 8.991], [3.997, 0.109, 12.998], [3.969, 1.483, 15.028], [5.993, 2.868, 14.965], [5.996, 4.342, 12.997], [3.996, 5.709, 0.971], [3.994, 7.162, 2.957], [5.993, 8.572, 2.992], [5.985, 9.907, 0.96], [3.995, 5.737, 4.956], [3.996, 7.153, 6.96], [5.994, 8.566, 6.972], [5.995, 9.981, 4.983], [3.995, 5.747, 8.97], [4.001, 7.163, 10.97], [5.994, 8.583, 10.956], [5.994, 9.982, 8.96], [3.989, 5.748, 12.964], [3.982, 7.065, 15.016], [5.992, 8.426, 14.819], [5.995, 9.991, 12.952], [0.109, 0.036, 16.989], [0.003, 1.34, 19.045], [2.042, 2.702, 18.994], [2.005, 4.197, 17.028], [0.003, 11.109, 20.957], [0.006, 1.347, 22.877], [1.999, 2.77, 22.882], [2.011, 4.19, 20.913], [7.99, 5.639, 17.052], [0.007, 6.969, 19.033], [2.0, 8.327, 19.041], [2.009, 9.809, 17.055], [7.959, 5.53, 20.911], [0.01, 6.971, 22.889], [2.046, 8.384, 22.857], [2.012, 9.783, 20.93], [3.892, 0.073, 17.042], [3.99, 1.339, 19.045], [5.947, 2.725, 19.036], [5.987, 4.197, 17.056], [3.991, 11.156, 20.913], [3.989, 1.347, 22.88], [5.991, 2.783, 22.861], [5.977, 4.181, 20.929], [3.997, 5.651, 17.053], [3.988, 6.97, 19.049], [5.993, 8.268, 19.087], [5.988, 9.834, 16.998], [4.024, 5.574, 20.966], [3.983, 6.968, 22.894], [5.943, 8.314, 22.775], [5.978, 9.782, 20.916], [0.097, -0.013, 24.897], [0.009, 1.36, 26.911], [2.045, 2.739, 26.881], [2.011, 4.184, 24.892], [0.0, 11.094, 28.81], [-0.012, 1.328, 30.736], [1.997, 2.746, 30.788], [2.013, 4.187, 28.826], [7.988, 5.601, 24.936], [0.013, 6.964, 26.895], [2.001, 8.335, 26.89], [2.017, 9.782, 24.889], [7.955, 5.528, 28.782], [-0.01, 7.032, 30.733], [2.05, 8.416, 30.729], [2.013, 9.778, 28.772], [3.906, 0.031, 24.941], [3.984, 1.358, 26.902], [5.944, 2.744, 26.883], [5.979, 4.181, 24.886], [3.994, 11.144, 28.757], [4.006, 1.333, 30.726], [5.993, 2.799, 30.717], [5.976, 4.182, 28.777], [3.998, 5.643, 24.893], [3.983, 6.964, 26.894], [5.992, 8.257, 26.999], [5.983, 9.788, 24.906], [4.03, 5.579, 28.829], [4.005, 7.018, 30.745], [5.941, 8.432, 30.772], [5.977, 9.776, 28.816]]}, "run_times": ["r²SCAN+rVV10 relaxation of a strained layer in VASP, 2 runs (4 to 32 atoms): 121 to 671 s each on 16 vCPUs (AMD EPYC).", "r²SCAN and HSE06 levels of a strained layer in VASP, 2 runs (4 to 32 atoms): 413 to 434 s each on 16 vCPUs (AMD EPYC).", "r²SCAN levels of a strained layer, without and with spin–orbit coupling, in VASP, 2 runs (4 to 32 atoms): 45 to 252 s each on 16 vCPUs (AMD EPYC).", "r²SCAN relaxation of the superlattice in VASP (128 atoms): 1,642 s on 60 vCPUs (AMD EPYC)."]}